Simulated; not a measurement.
{"formula": "Nb2Se", "space_group": "P4/nmm", "property": "relaxed structure and formation energy", "method": {"name": "r²SCAN+rVV10", "program": "dft", "known_error": "On layered crystals in our tests, it missed measured formation enthalpies by 0.08 eV per atom and volumes by 1.9% on average. Its competing phases and elements may have used one too. Put on one zero, their energies agreed within 0.13 meV per atom in nine of ten, but about one magnetic run in fifty ended in another state."}, "notes": ["A learned potential took the relaxation's first steps, and DFT finished it. No distortion of lower symmetry was looked for, except any that an order of spins or orbitals brings, so the crystal may be unstable against one.", "The hull is built from a list of measured and predicted phases of these elements, in the same method. Most of those were relaxed by a learned potential and then loosely by DFT, which in a few left the potential's cell as it was.", "In our tests the cohesive energies of 22 transition metals missed by 0.4 eV per atom on average, and a compound carries its elements' errors in proportion.", "The states at the Fermi level are averaged over about 0.1 eV.", "A label such as Nb1 counts that element's sites, in the structure's order.", "The formation energy is relative to bcc Nb and trigonal Se."], "values": {"formation_energy_eV_per_atom": -0.628, "energy_above_hull_meV_per_atom": 7, "cohesive_energy_eV_per_atom": 6.04, "band_gap_eV": 0.0, "states_at_fermi_level_per_eV_per_atom": 0.61, "unenhanced_sommerfeld_coefficient_mJ_per_K2_per_mol_of_atoms": 1.44, "density_g_per_cm3": 7.71, "volume_Å3_per_atom": 19.01, "magnetic_order": "none", "dimensions_of_bonding": 2, "is_polar": false, "nearest_neighbours_Å": {"Nb–Se": 2.66}, "neighbours": {"Nb1": "1 Se at 2.83 Å and 13 Nb at 2.83 to 3.39 Å", "Nb2": "4 Se at 2.66 Å and 9 Nb (4 at 2.92, 1 at 3.17 and 4 at 3.39 Å)", "Se": "5 Nb (4 at 2.66 and 1 at 2.83 Å)"}, "lowest_mixture_of_other_formulas": [{"formula": "Nb5Se4", "space_group": "I4/m", "share_of_atoms": 0.75, "formation_energy_eV_per_atom": -0.819, "structure_is_from": "the Materials Project"}, {"formula": "Nb", "share_of_atoms": 0.25}], "energy_above_that_mixture_meV_per_atom": -14}, "measured": ["Measured on Nb2Se (C2/m): volume 18.51 Å³/atom (diffraction)."], "structure": {"origin_choice": 2, "cell": {"a": 3.389, "c": 9.931}, "sites": [["Nb", "2c", 0.25, 0.25, 0.076], ["Nb", "2c", 0.25, 0.25, 0.7565], ["Se", "2c", 0.25, 0.25, 0.3606]], "relaxed_in": "r²SCAN+rVV10", "before_relaxation": {"source": "a calculated one from the Alexandria database", "space_group": "P4/nmm", "origin_choice": 2, "cell": {"a": 3.404, "c": 10.212}, "sites": [["Nb", "2c", 0.25, 0.25, 0.074], ["Nb", "2c", 0.25, 0.25, 0.7628], ["Se", "2c", 0.25, 0.25, 0.3545]]}}, "notes_on_the_results": {"notes": ["The strongest bonds, judged by their lengths, form layers, and the shortest contact between those is Se–Se at 3.66 Å.", "The crystal lies 7 meV per atom above another structure of this formula, a measured one (COD 2106860) in space group C2/m. That structure has a formation energy of −0.636 eV per atom and 18.6 Å³ per atom, and is listed with 12 atoms in its primitive cell. On its own mesh of k-points, that structure's gap is zero in r²SCAN+rVV10.", "No lower state came from starting with parallel or opposed spins. The first, coarse run had moments, which died in the relaxation."]}, "run_times": {"relaxation_and_ground_state": ["The learned potential PET-MAD, first guess at the structure, which DFT may not use (6 atoms): 14 s on 4 vCPUs (Intel Xeon).", "r²SCAN+rVV10 single point, 8 runs: from 6 s (6 atoms, 288 k-points, light settings) to 17 s (12 atoms, 144 k-points, spin-polarised, light settings) on 4 vCPUs (AMD EPYC), summing to 87 s.", "r²SCAN+rVV10 single point, 2 runs (12 atoms, 144 k-points, spin-polarised, light settings): 10 to 11 s each on 16 vCPUs (AMD EPYC).", "r²SCAN+rVV10 relaxation, 3 runs (6 atoms): from 8 s (768 k-points, 6 steps) to 12 s (324 k-points, spin-polarised, 7 steps) on 16 vCPUs (AMD EPYC), summing to 31 s.", "r²SCAN+rVV10 single point with band energies (6 atoms, 384 k-points, bands at 196 k-points): 6 s on 16 vCPUs (AMD EPYC).", "Together these used 22 vCPU-minutes."]}}